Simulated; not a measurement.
{"formula": "C14H11Br2Cu2N5", "space_group": "P-1", "property": "relaxed structure and formation energy", "method": {"name": "r²SCAN+rVV10", "program": "dft", "known_error": "On molecular and organic crystals with hydrogen in our tests, none with a Hubbard U, it put 14 formation energies 0.1 eV per atom below their measured enthalpies, and made volumes 5% too small, on average. Its competing phases and elements may have used any of our builds. Put on one zero, their energies agreed within 0.13 meV per atom in nine of ten, but about one magnetic run in fifty ended in another state."}, "notes": ["The hull is built from a list of measured and predicted phases of these elements, in the same method. Most of those were relaxed by a learned potential and then loosely by DFT, which in a few left the potential's cell as it was.", "In our tests the cohesive energies of 22 transition metals missed by 0.4 eV per atom on average, and a compound carries its elements' errors in proportion.", "The formation energy leaves out zero-point energy, which matters with so much hydrogen, and in our tests those of compounds rich in N–H bonds lay 0.06 to 0.19 eV per atom below their measured enthalpies.", "An organic compound can lie far above the hull and still keep, since its bonds change only over high barriers.", "The groups are judged by their atoms' distances, and leave out bonds to metals.", "A label such as Cu1 counts that element's sites, in the structure's order.", "The formation energy is relative to fcc Cu, graphite, N₂ molecules, H₂ molecules and solid Br₂.", "Our list of phases has no other structure of this formula, so none was compared.", "r²SCAN binds monovalent Cu in halides too weakly against divalent Cu and the metal, by 0.3 to 0.5 eV for each Cu atom in our tests against measurement. So it makes the real CuCl, CuBr and CuI unstable, and halides with less Cu too stable.", "r²SCAN+rVV10 puts Cu's and Ag's filled d levels too high, so such a compound's gap is typically 0.6 to 1.1 eV too narrow, and can close."], "caution": "Some of these results are doubtful; see the notes after them.", "structure": {"cell": {"a": 7.19, "b": 9.895, "c": 11.354, "alpha": 71.45, "beta": 84.33, "gamma": 72.17}, "sites": [["Cu", "2i", 0.0189, 0.2366, 0.197], ["Cu", "2i", 0.2196, 0.3918, 0.0361], ["C", "2i", 0.0995, 0.6218, 0.5953], ["C", "2i", 0.0886, 0.0386, 0.7976], ["C", "2i", 0.1592, 0.1599, 0.7439], ["C", "2i", 0.1827, 0.9508, 0.6289], ["C", "2i", 0.1893, 0.8324, 0.5749], ["C", "2i", 0.2418, 0.177, 0.626], ["C", "2i", 0.2568, 0.0701, 0.5684], ["C", "2i", 0.2686, 0.7087, 0.4201], ["C", "2i", 0.2698, 0.8287, 0.459], ["C", "2i", 0.3678, 0.6865, 0.305], ["C", "2i", 0.4024, 0.805, 0.2078], ["C", "2i", 0.4367, 0.5444, 0.2907], ["C", "2i", 0.4561, 0.4748, 0.8139], ["C", "2i", 0.5088, 0.7761, 0.1059], ["N", "2i", 0.0028, 0.5251, 0.66], ["N", "2i", 0.0949, 0.9381, 0.7408], ["N", "2i", 0.1102, 0.7263, 0.6455], ["N", "2i", 0.1816, 0.6065, 0.4872], ["N", "2i", 0.415, 0.3619, 0.9042], ["H", "2i", 0.0472, 0.5294, 0.3868], ["H", "2i", 0.0745, 0.4535, 0.2651], ["H", "2i", 0.0199, 0.0223, 0.8885], ["H", "2i", 0.1442, 0.2408, 0.7923], ["H", "2i", 0.2935, 0.2731, 0.5797], ["H", "2i", 0.3214, 0.0813, 0.4767], ["H", "2i", 0.3338, 0.9137, 0.4022], ["H", "2i", 0.3494, 0.919, 0.2107], ["H", "2i", 0.4116, 0.4486, 0.362], ["H", "2i", 0.3982, 0.5842, 0.8264], ["H", "2i", 0.461, 0.1349, 0.9711], ["Br", "2i", 0.0894, 0.6576, 0.0188], ["Br", "2i", 0.3653, 0.1977, 0.2235]], "relaxed_in": "r²SCAN+rVV10", "before_relaxation": {"source": "a measured one from the Crystallography Open Database", "space_group": "P-1", "cell": {"a": 7.495, "b": 9.998, "c": 11.384, "alpha": 71.7, "beta": 84.63, "gamma": 71.66}, "sites": [["Cu", "2i", 0.016, 0.2313, 0.1934], ["Cu", "2i", 0.2335, 0.4001, 0.0317], ["C", "2i", 0.0977, 0.6282, 0.5932], ["C", "2i", 0.103, 0.039, 0.797], ["C", "2i", 0.1716, 0.1576, 0.7425], ["C", "2i", 0.186, 0.951, 0.6292], ["C", "2i", 0.1893, 0.8327, 0.5743], ["C", "2i", 0.2459, 0.1717, 0.626], ["C", "2i", 0.2558, 0.067, 0.5693], ["C", "2i", 0.2621, 0.7102, 0.4218], ["C", "2i", 0.2653, 0.8272, 0.4618], ["C", "2i", 0.3608, 0.685, 0.3066], ["C", "2i", 0.3911, 0.8006, 0.2097], ["C", "2i", 0.4325, 0.5426, 0.2952], ["C", "2i", 0.4633, 0.4775, 0.808], ["C", "2i", 0.497, 0.7707, 0.1097], ["N", "2i", 0.0026, 0.5355, 0.6571], ["N", "2i", 0.1064, 0.937, 0.7421], ["N", "2i", 0.107, 0.7314, 0.6432], ["N", "2i", 0.1777, 0.6109, 0.4852], ["N", "2i", 0.427, 0.367, 0.8996], ["H", "2i", 0.0071, 0.5323, 0.371], ["H", "2i", 0.0487, 0.4563, 0.2736], ["H", "2i", 0.0518, 0.0293, 0.8758], ["H", "2i", 0.1675, 0.2256, 0.7836], ["H", "2i", 0.2894, 0.2518, 0.5856], ["H", "2i", 0.309, 0.0742, 0.4913], ["H", "2i", 0.3175, 0.8993, 0.4133], ["H", "2i", 0.3405, 0.8975, 0.212], ["H", "2i", 0.4103, 0.4625, 0.3563], ["H", "2i", 0.4159, 0.5728, 0.8142], ["H", "2i", 0.4832, 0.1505, 0.9542], ["Br", "2i", 0.0808, 0.656, 0.0238], ["Br", "2i", 0.3518, 0.1953, 0.219]]}}, "values": {"formation_energy_eV_per_atom": -0.061, "energy_above_hull_meV_per_atom": 202, "cohesive_energy_eV_per_atom": 5.03, "band_gap_eV": 0.5, "gap_is_direct": true, "least_direct_gap_eV": 0.5, "density_g_per_cm3": 2.44, "volume_Å3_per_atom": 10.72, "magnetic_order": "none", "covalent_groups_of_non_metals_per_formula_unit": {"C14H11N5": 1}, "dimensions_of_bonding": 1, "is_polar": false, "nearest_neighbours_Å": {"N–H": 1.01, "C–H": 1.08, "C–N": 1.34, "C–C": 1.38, "Cu–N": 1.98, "Cu–Br": 2.43}, "neighbours": {"Cu1": "2 N at 2.02 and 2.03 Å (81° apart), 2 Br at 2.44 Å and 1 Cu at 2.61 Å [CuN₂Br₂, with angles of 81 to 132°]", "Cu2": "1 N at 1.98 Å, 3 Br (1 at 2.43, 1 at 2.46 and 1 at 2.59 Å) and 1 Cu at 2.61 Å [CuNBr₃ tetrahedron, angles 100 to 124°]", "C1": "3 N (2 at 1.34 and 1 at 1.35 Å)", "C2, C13 and C14": "1 H at 1.08 to 1.09 Å, 1 N at 1.34 Å and 1 C at 1.38 Å (N–C–C 123°)", "C3, C6, C7, C9, C11 and C12": "1 H at 1.08 to 1.09 Å and 2 C at 1.38 to 1.40 Å (C–C–C 117 to 120°)", "C4, C5 and C8": "1 N at 1.34 to 1.35 Å and 2 C at 1.39 to 1.47 Å", "C10": "3 C (2 at 1.40 and 1 at 1.47 Å)", "N1": "2 H at 1.01 and 1.02 Å (118° apart) and 1 C at 1.34 Å", "N2, N3 and N5": "2 C at 1.34 to 1.35 Å (117 to 119° apart) and 1 Cu at 1.98 to 2.03 Å", "N4": "2 C at 1.34 Å (117° apart)", "H1": "1 N at 1.02 Å, facing 1 N at 2.01 Å (N–H···N 171°)", "H2": "1 N at 1.01 Å, facing 1 Br at 2.89 Å (N–H···Br 134°)", "H3, H4, H5, H6, H7, H8, H9, H10 and H11": "1 C at 1.08 to 1.09 Å", "Br1": "3 Cu (1 at 2.44, 1 at 2.46 and 1 at 2.59 Å)", "Br2": "2 Cu at 2.43 and 2.44 Å (65° apart)"}, "shortest_distances_of_other_pairs_Å": {"Cu–C": 2.85}, "lowest_mixture_of_other_formulas": [{"formula": "C", "share_of_atoms": 0.368}, {"formula": "NH4Br", "space_group": "P-43m", "share_of_atoms": 0.353, "formation_energy_eV_per_atom": -0.6, "structure_is_from": "the Materials Project"}, {"formula": "C3H6N6", "space_group": "P2_1/c", "share_of_atoms": 0.221, "formation_energy_eV_per_atom": -0.23}, {"formula": "Cu", "share_of_atoms": 0.059}], "energy_above_that_mixture_meV_per_atom": 202}, "measured": ["Measured at 298 K: a = 7.495 Å, b = 9.998 Å, c = 11.384 Å, α = 71.70°, β = 84.63° and γ = 71.66° (Chi et al., Acta Crystallographica E, 2007; COD 2214439). The relaxed volume is 5.2% smaller. In the measured cell, the relaxed fractional coordinates put every atom but H within 0.15 Å of its measured place, and every H within 0.36 Å. A measured place of H is often rough, above all where it was found with X-rays, which hardly see H and put it too near the atom that it is bonded to."], "notes_on_the_results": {"notes": ["DFT reaches this structure both by itself and after a learned potential has taken the relaxation's first steps. No distortion of lower symmetry was looked for, except any that an order of spins or orbitals brings, so the crystal may be unstable against one.", "With a gap as narrow as this crystal's, r²SCAN+rVV10 can put the wrong valley lowest, as it does in Ge.", "Its volume ends 5% smaller than in the measured structure from which it began. The calculation leaves out thermal and zero-point expansion.", "Through its 2 N and 2 Br, Cu1 shares an edge with 1 Cu, and a corner with 1 Cu (Cu–Br–Cu 101°). Through its 1 N and 3 Br, Cu2 shares edges with 2 Cu, and a corner with 1 Cu (Cu–Br–Cu 101°). That count leaves out C.", "The strongest bonds, judged by their lengths, form chains, and the shortest contact between those is N–H at 2.01 Å. Between atoms other than H it is N–N at 3.02 Å.", "No moments survive from a start with parallel spins.", "The band gap is direct, at the zone-boundary point k = (0, 0.5, 0.5). Here k is in the reciprocal axes of the conventional cell."]}, "run_times": {"relaxation_and_ground_state": ["The learned potential PET-MAD, first guess at the structure, which DFT may not use (68 atoms): 2.4 min on 4 vCPUs (AMD EPYC).", "r²SCAN+rVV10 single point, 4 runs (68 atoms): from 17 s (18 k-points, spin-polarised) to 50 s (96 k-points) on 16 vCPUs (AMD EPYC), summing to 2.3 min.", "r²SCAN+rVV10 relaxation, 4 runs (68 atoms): from 29 s (18 k-points, 7 steps) to 88 s (36 k-points, 13 steps) on 16 vCPUs (AMD EPYC), summing to 3.4 min.", "r²SCAN+rVV10 single point with band energies, 2 runs (68 atoms, 40 k-points): 32 s (bands at 38 k-points) and 61 s (bands at 115 k-points) on 16 vCPUs (AMD EPYC).", "Together these used 2.1 vCPU-hours."]}}